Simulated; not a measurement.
{"film": "borophosphosilicate glass with three B and two P to 14 Si", "gas": "H₂", "bond": "P=O", "reaction": "P=O + H₂ → P(H)–OH, an addition that leaves a single bond", "method": "Plane-wave PAW DFT in VASP 6.6.1, at Γ, in fixed periodic cells with one molecule and no spin. The learned potential PET-MAD, with D3(BJ), proposed paths from each bond's roomiest sides, chose the bonds that DFT repeats, and chose the optimiser's steps. r²SCAN+rVV10 converged every minimum and saddle on its own forces at 400 eV, and relaxed down both sides of each saddle. Vibrations, and the energies that an outcome or a doubt quotes, are also at those settings. The other energies are single points at those structures, at 600 eV and with harder PAW datasets for most non-metals, in r²SCAN+rVV10, r²SCAN, rev-vdW-DF2 and PBE0-D3(BJ), of which the last three may prefer other structures. The top and the products were also tried as a triplet and with opposed spins, in r²SCAN+rVV10.", "cells": "The film is modelled by 5 periodic cells, with no surface, which were chosen from 12 for a low energy and a wide gap. Each was built from chosen groups, with no dangling bond, by Wooten, Winer and Weaire's bond switching on our own rough springs, at a chosen 2.18 g/cm³, so its chemistry is assumed, and a deposited film has more defects. The learned potential PET-MAD-S 1.6 then relaxed each, with or without a brief anneal, and kept whichever of 40 or more local disturbances lowered it, and r²SCAN+rVV10 relaxed it to zero stress. This record uses 5 of them, with their atoms relaxed again in VASP.", "atoms_in_a_cell": {"Si": 28, "B": 6, "P": 4, "O": 75}, "check_against_measurements": "These reactions missed our check against the literature, which is thin, and covers only H₂O and H₂ at Si–O, Ge–O, Si–Si and Si–N. With zero-point energies, r²SCAN+rVV10's lowest energies of reaction were 0.5 to 1.6 eV under four measured enthalpies, in silica, a sodium silicate and amorphous silicon, with one sign right. That mean error of 1.1 eV, or 530% of their size, misses both our first mark of 35% and the looser 0.3 eV that replaced it. Looking afterwards, we found each measured value between our lowest and typical ones, so these quickly made cells' most strained bonds are probably weaker than those that such measurements see. Only two of three measured orders were right, as H₂ came out harder to free from silicon than from its nitride. Two barriers met their mark of 25% on average, which says little: H₂'s release from silicon was 36% too high, and SiO₂'s typical barrier for H₂O matched a value that a model only extrapolates from the growth of cracks.", "known_errors": "In 14 such reactions of small molecules, all four functionals put the top too low against CCSD(T), by 0.16 to 0.23 eV on average (12 to 18%). So their agreement doesn't bound the error, and a rate may be 10³ to 10⁴ times too high at 25 °C, though tunnelling would raise the true one. Their energies of reaction were 0.03 to 0.05 eV off (4 to 8%). At 26 bonds in films, none of them a sulphide or selenide, our second DFT code agreed in r²SCAN+rVV10 to about 0.01 eV (1 to 2%). So did a 2×2×2 mesh, but for In₂O₃ and silicon's Si–Si, where it was 0.05 to 0.08 eV higher (3 to 13%). The search can miss the molecule's lowest pose near a bond, which leaves a barrier too low. The rest is by the learned potential. In a cell twice as wide, tops moved by 0.05 eV on average (3%) and products by 0.08 eV (13%), mostly down. The choice of random bonds leaves a typical value unsure by about 0.2 eV (11% of a top, and 27% of an energy of reaction), and a lowest value depends on these cells' few most strained bonds. In eight cases of silicon's compounds with no metal, a search with twice the effort moved no lowest or median top or energy of reaction by over 0.07 eV (7% of their mean size).", "definitions": "The molecule H–Y splits across one of the film's bonds M–X, to give M–Y and X–H. Here M is P, X is O, and Y is the molecule's other H. Energies over the free gas include the strain of making room in a cell of fixed volume, which a surface would spare, and which can outweigh the bonds' own energies in a dense film or for a large molecule. The molecule reacts alone, inside the film. A second molecule, a surface, a charge or a radical can lower the barrier greatly. Other reactions, as where H goes to an atom that isn't bonded to M, weren't searched, and may be easier or end lower. These products too may lie lower once they have moved further apart. The top is the path's highest saddle, and the barrier counts from the lowest minimum found before it, which is usually the intact molecule near the bond or bound to M. Its way through the film to that minimum isn't included, and may be the slower step. The potential also proposed other forms of the molecule and of the products near the path's two ends, and the ways between those and the path weren't followed. The energy of reaction is that of the products' lowest form found. Where the film relaxed lower once the gas was taken away, energies count from that. Rates are for one bond, by harmonic transition-state theory, with no tunnelling or back reaction. Only the molecule, M, X and X's own H vibrate, none more softly than 60 cm⁻¹. A prefactor goes with the barrier as given, and so holds the zero-point term. The rate at 1 bar is the rate once there times the chance that a molecule is there, in equilibrium with an ideal gas, and free energies have each gas at 1 bar. The film needn't last at these temperatures.", "search": "The cells have 20 such bonds. The potential searched 20 at random. At the random ones it found a saddle at 20. Those counts aren't DFT's. The additions with which this gas's paths at P–O begin were tried too. The run times include the searches at P–O, for this gas and for like ones, and count these tries among those from other gases' saddles. A bond's products may be those of another path there, with Y on another side of P.", "summary_eV": {"the lowest top over the free gas": {"r²SCAN+rVV10": 0.98, "r²SCAN": 1.07, "rev-vdW-DF2": 1.0, "PBE0-D3(BJ)": 0.91, "note": "M and X stay bonded."}, "the barrier at the bond with the lowest top": {"r²SCAN+rVV10": 1.05, "r²SCAN": 1.04, "rev-vdW-DF2": 1.05, "PBE0-D3(BJ)": 0.98, "note": "M and X stay bonded."}, "the lowest energy of reaction": {"r²SCAN+rVV10": 0.29, "r²SCAN": 0.4, "rev-vdW-DF2": 0.32, "PBE0-D3(BJ)": 0.23, "note": "M and X stay bonded."}, "a typical top over the free gas": {"r²SCAN+rVV10": 2.14, "r²SCAN": 2.25, "rev-vdW-DF2": 2.11, "PBE0-D3(BJ)": 2.12, "note": "It's over 3 bonds. M and X stay bonded at 3 of them."}, "a typical barrier": {"r²SCAN+rVV10": 2.27, "r²SCAN": 2.29, "rev-vdW-DF2": 2.23, "PBE0-D3(BJ)": 2.27, "note": "It's over 3 bonds. M and X stay bonded at 3 of them."}, "a typical energy of reaction": {"r²SCAN+rVV10": 0.71, "r²SCAN": 0.8, "rev-vdW-DF2": 0.71, "PBE0-D3(BJ)": 0.61, "note": "It's over 3 bonds. M and X stay bonded at 3 of them."}}, "methods_agree_on": {"the sign of the lowest energy of reaction": true, "the sign of a typical energy of reaction": true, "the order of the bonds' tops": true, "the order of their energies of reaction": true}, "bonds": [{"cell": 1, "atoms_M_and_X": [38, 113], "chosen_for": "a low top", "outcome": "The path has 2 saddles. With the rest of the film held, the reacting atoms have no unstable vibration at the top, so their softest stands in for it, and any rate is rougher. M and X stay bonded in the products.", "over_the_free_gas_and_the_bare_film_eV": {"before the top": {"r²SCAN+rVV10": 0.21, "r²SCAN": 0.31, "rev-vdW-DF2": 0.28, "PBE0-D3(BJ)": 0.19}, "top": {"r²SCAN+rVV10": 1.47, "r²SCAN": 1.58, "rev-vdW-DF2": 1.41, "PBE0-D3(BJ)": 1.42}, "products": {"r²SCAN+rVV10": 1.03, "r²SCAN": 1.14, "rev-vdW-DF2": 0.96, "PBE0-D3(BJ)": 0.99}}, "barrier_eV": {"r²SCAN+rVV10": 1.25, "r²SCAN": 1.27, "rev-vdW-DF2": 1.13, "PBE0-D3(BJ)": 1.23}, "r²SCAN+rVV10": {"zero-point_energies_to_add_eV": {"before the top": 0.14, "top": 0.28, "products": 0.28}, "each_step's_start,_saddle_and_end_over_the_path's_start,_at_the_search's_settings,_eV": [[0.0, 0.76, 0.7], [0.74, 1.27, 0.85]], "bare_film": {"M's_neighbours_Å": "O 1.46, O 1.55, O 1.57, O 1.57", "X's_neighbours_Å": "P 1.46", "distances_Å": {"M–X": 1.46}, "Bader_charges": {"M": 3.77, "X": -1.48}, "gap_at_Γ_eV": {"r²SCAN+rVV10": 5.78, "PBE0-D3(BJ)": 7.81}}, "before the top": {"distances_Å": {"M–X": 1.46, "M–Y": 3.46, "Y–H": 0.74, "X–H": 2.25}, "Bader_charges": {"M": 3.77, "X": -1.49, "Y": -0.01, "H": 0.02}, "Y's_neighbours_Å": "H 0.74", "gap_at_Γ_eV": {"r²SCAN+rVV10": 5.82, "PBE0-D3(BJ)": 7.84}}, "top": {"distances_Å": {"M–X": 1.59, "M–Y": 1.6, "Y–H": 1.96, "X–H": 0.98}, "Bader_charges": {"M": 3.59, "X": -1.42, "Y": -0.5, "H": 0.67}, "gap_at_Γ_eV": {"r²SCAN+rVV10": 5.72, "PBE0-D3(BJ)": 7.61}}, "products": {"distances_Å": {"M–X": 1.72, "M–Y": 1.41, "Y–H": 2.13, "X–H": 0.97}, "Bader_charges": {"M": 3.53, "X": -1.38, "Y": -0.49, "H": 0.62}, "Y's_neighbours_Å": "P 1.41", "gap_at_Γ_eV": {"r²SCAN+rVV10": 5.78, "PBE0-D3(BJ)": 7.8}}, "atoms_about_M_at_the_top_Å": "P(M) 0.00 0.00 0.00; O -0.18 0.02 -1.55; O -1.32 0.34 0.79; O(X) 1.21 -0.66 0.80; H(Y) -0.52 -1.51 -0.13; O 0.69 1.46 0.10; H(H) 1.12 -1.63 0.94; Si -1.81 -0.54 2.12; Si 2.29 1.81 0.05; B -0.91 -2.75 0.69; O -1.44 -2.08 1.81; O 2.96 0.84 -1.06; O 0.42 -3.30 0.94; O 3.12 1.52 1.41; O -1.71 -3.46 -0.18; O 3.40 -1.80 -0.77; O 3.21 -2.15 1.87; Si 3.62 -2.83 0.47; O 2.64 -4.12 0.27", "rates": {"25 °C": {"log10_prefactor_per_s": 10.0, "log10_rate_once_there_per_s": -11.2, "log10_rate_at_1_bar_per_s": -22.1, "its_range_over_the_methods": [-24.0, -21.2], "free_energy_of_reaction_eV": 1.6}, "400 °C": {"log10_prefactor_per_s": 10.8, "log10_rate_once_there_per_s": 1.5, "log10_rate_at_1_bar_per_s": -6.5, "its_range_over_the_methods": [-7.4, -6.1], "free_energy_of_reaction_eV": 2.08}, "900 °C": {"log10_prefactor_per_s": 11.0, "log10_rate_once_there_per_s": 5.6, "log10_rate_at_1_bar_per_s": -1.3, "its_range_over_the_methods": [-1.8, -1.1], "free_energy_of_reaction_eV": 2.72}}}, "doubts": ["Some of these results are doubtful; see the notes after them."], "notes_on_the_results": {"doubts": ["The path's stretches weren't all joined by saddles' own descents, so it may have a further hump."]}}, {"cell": 2, "atoms_M_and_X": [37, 112], "chosen_for": "being typical", "outcome": "The path has one saddle. The barrier counts from another minimum of the molecule's, which lies 0.02 eV under the path's start. M and X stay bonded in the products.", "over_the_free_gas_and_the_bare_film_eV": {"before the top": {"r²SCAN+rVV10": -0.13, "r²SCAN": -0.05, "rev-vdW-DF2": -0.15, "PBE0-D3(BJ)": -0.16}, "top": {"r²SCAN+rVV10": 2.15, "r²SCAN": 2.26, "rev-vdW-DF2": 2.13, "PBE0-D3(BJ)": 2.11}, "products": {"r²SCAN+rVV10": 0.85, "r²SCAN": 0.95, "rev-vdW-DF2": 0.86, "PBE0-D3(BJ)": 0.76}}, "barrier_eV": {"r²SCAN+rVV10": 2.28, "r²SCAN": 2.32, "rev-vdW-DF2": 2.28, "PBE0-D3(BJ)": 2.26}, "r²SCAN+rVV10": {"zero-point_energies_to_add_eV": {"before the top": 0.04, "top": 0.11, "products": 0.33}, "top's_imaginary_wavenumber_with_the_rest_of_the_film_held_per_cm": 1229, "bare_film": {"M's_neighbours_Å": "O 1.46, O 1.55, O 1.57, O 1.59", "X's_neighbours_Å": "P 1.46", "distances_Å": {"M–X": 1.46}, "Bader_charges": {"M": 3.75, "X": -1.47}, "gap_at_Γ_eV": {"r²SCAN+rVV10": 5.71, "PBE0-D3(BJ)": 7.73}}, "before the top": {"distances_Å": {"M–X": 1.46, "M–Y": 5.14, "Y–H": 0.75, "X–H": 4.39}, "Bader_charges": {"M": 3.75, "X": -1.47, "Y": -0.03, "H": 0.03}, "Y's_neighbours_Å": "H 0.75", "gap_at_Γ_eV": {"r²SCAN+rVV10": 5.77, "PBE0-D3(BJ)": 7.8}}, "top": {"distances_Å": {"M–X": 1.54, "M–Y": 2.01, "Y–H": 1.18, "X–H": 1.12}, "Bader_charges": {"M": 3.68, "X": -1.41, "Y": -0.5, "H": 0.53}, "gap_at_Γ_eV": {"r²SCAN+rVV10": 4.35, "PBE0-D3(BJ)": 6.08}}, "products": {"distances_Å": {"M–X": 1.6, "M–Y": 1.42, "Y–H": 2.96, "X–H": 0.97}, "Bader_charges": {"M": 3.58, "X": -1.39, "Y": -0.56, "H": 0.65}, "Y's_neighbours_Å": "P 1.42", "gap_at_Γ_eV": {"r²SCAN+rVV10": 5.86, "PBE0-D3(BJ)": 7.85}}, "atoms_about_M_at_the_top_Å": "P(M) 0.00 0.00 0.00; O(X) -0.28 -1.37 0.65; O -0.92 0.55 -1.13; O -0.42 0.99 1.13; O 1.51 0.44 -0.19; H(H) 0.05 -1.82 -0.32; H(Y) 0.43 -1.42 -1.35; Si 2.79 -0.50 -0.68; Si -1.10 0.05 -2.70; Si 0.39 2.00 2.11; O 2.62 -1.92 0.04; O 0.34 0.03 -3.41; O -1.95 -1.30 -2.74; O 2.78 -0.47 -2.30; O -2.90 -1.38 1.86; O -0.78 -1.68 3.58; O -1.57 -3.62 2.02", "rates": {"25 °C": {"log10_prefactor_per_s": 9.9, "log10_rate_once_there_per_s": -28.7, "log10_rate_at_1_bar_per_s": -30.7, "its_range_over_the_methods": [-32.6, -29.9], "free_energy_of_reaction_eV": 1.49}, "400 °C": {"log10_prefactor_per_s": 9.7, "log10_rate_once_there_per_s": -7.4, "log10_rate_at_1_bar_per_s": -10.0, "its_range_over_the_methods": [-10.9, -9.7], "free_energy_of_reaction_eV": 1.99}, "900 °C": {"log10_prefactor_per_s": 9.5, "log10_rate_once_there_per_s": -0.3, "log10_rate_at_1_bar_per_s": -3.0, "its_range_over_the_methods": [-3.5, -2.8], "free_energy_of_reaction_eV": 2.68}}}}, {"cell": 2, "atoms_M_and_X": [38, 113], "chosen_for": "being typical", "outcome": "The path has one saddle. M and X stay bonded in the products.", "over_the_free_gas_and_the_bare_film_eV": {"before the top": {"r²SCAN+rVV10": -0.1, "r²SCAN": -0.01, "rev-vdW-DF2": -0.07, "PBE0-D3(BJ)": -0.12}, "top": {"r²SCAN+rVV10": 2.13, "r²SCAN": 2.23, "rev-vdW-DF2": 2.11, "PBE0-D3(BJ)": 2.12}, "products": {"r²SCAN+rVV10": 0.6, "r²SCAN": 0.7, "rev-vdW-DF2": 0.63, "PBE0-D3(BJ)": 0.5}}, "barrier_eV": {"r²SCAN+rVV10": 2.23, "r²SCAN": 2.24, "rev-vdW-DF2": 2.18, "PBE0-D3(BJ)": 2.24}, "r²SCAN+rVV10": {"zero-point_energies_to_add_eV": {"before the top": 0.08, "top": 0.12, "products": 0.31}, "top's_imaginary_wavenumber_with_the_rest_of_the_film_held_per_cm": 1529, "bare_film": {"M's_neighbours_Å": "O 1.46, O 1.56, O 1.57, O 1.57", "X's_neighbours_Å": "P 1.46", "distances_Å": {"M–X": 1.46}, "Bader_charges": {"M": 3.76, "X": -1.46}, "gap_at_Γ_eV": {"r²SCAN+rVV10": 5.71, "PBE0-D3(BJ)": 7.73}}, "before the top": {"distances_Å": {"M–X": 1.46, "M–Y": 3.24, "Y–H": 0.75, "X–H": 2.83}, "Bader_charges": {"M": 3.76, "X": -1.46, "Y": -0.03, "H": 0.04}, "Y's_neighbours_Å": "H 0.75", "gap_at_Γ_eV": {"r²SCAN+rVV10": 5.75, "PBE0-D3(BJ)": 7.78}}, "top": {"distances_Å": {"M–X": 1.54, "M–Y": 1.79, "Y–H": 1.08, "X–H": 1.22}, "Bader_charges": {"M": 3.66, "X": -1.39, "Y": -0.43, "H": 0.46}, "gap_at_Γ_eV": {"r²SCAN+rVV10": 4.55, "PBE0-D3(BJ)": 6.33}}, "products": {"distances_Å": {"M–X": 1.61, "M–Y": 1.42, "Y–H": 2.13, "X–H": 0.97}, "Bader_charges": {"M": 3.57, "X": -1.38, "Y": -0.54, "H": 0.64}, "Y's_neighbours_Å": "P 1.42", "gap_at_Γ_eV": {"r²SCAN+rVV10": 5.8, "PBE0-D3(BJ)": 7.73}}, "atoms_about_M_at_the_top_Å": "P(M) 0.00 0.00 0.00; O(X) -1.02 0.91 0.71; O 0.10 -1.51 0.40; O 1.33 0.59 -0.62; O -0.71 -0.25 -1.42; H(H) -0.15 0.78 1.55; H(Y) 0.79 0.25 1.59; Si -1.10 0.83 -2.57; Si 2.21 1.95 -0.35; Si -0.82 -2.85 0.20; O -1.09 2.29 -1.92; O 1.35 2.83 0.71; O -2.70 3.21 0.01", "rates": {"25 °C": {"log10_prefactor_per_s": 11.0, "log10_rate_once_there_per_s": -26.6, "log10_rate_at_1_bar_per_s": -30.3, "its_range_over_the_methods": [-32.0, -30.0], "free_energy_of_reaction_eV": 1.21}, "400 °C": {"log10_prefactor_per_s": 10.8, "log10_rate_once_there_per_s": -5.8, "log10_rate_at_1_bar_per_s": -9.8, "its_range_over_the_methods": [-10.6, -9.7], "free_energy_of_reaction_eV": 1.7}, "900 °C": {"log10_prefactor_per_s": 10.6, "log10_rate_once_there_per_s": 1.1, "log10_rate_at_1_bar_per_s": -2.9, "its_range_over_the_methods": [-3.3, -2.8], "free_energy_of_reaction_eV": 2.37}}}}, {"cell": 3, "atoms_M_and_X": [36, 111], "chosen_for": "a low top", "outcome": "The path has 2 saddles. The products' lowest form is 0.13 eV under the path's own end. M and X stay bonded in the products.", "over_the_free_gas_and_the_bare_film_eV": {"before the top": {"r²SCAN+rVV10": -0.07, "r²SCAN": 0.03, "rev-vdW-DF2": -0.04, "PBE0-D3(BJ)": -0.07}, "top": {"r²SCAN+rVV10": 0.98, "r²SCAN": 1.07, "rev-vdW-DF2": 1.0, "PBE0-D3(BJ)": 0.91}, "products": {"r²SCAN+rVV10": 0.37, "r²SCAN": 0.47, "rev-vdW-DF2": 0.42, "PBE0-D3(BJ)": 0.25}}, "barrier_eV": {"r²SCAN+rVV10": 1.05, "r²SCAN": 1.04, "rev-vdW-DF2": 1.05, "PBE0-D3(BJ)": 0.98}, "r²SCAN+rVV10": {"zero-point_energies_to_add_eV": {"before the top": 0.08, "top": 0.17, "products": 0.32}, "top's_imaginary_wavenumber_with_the_rest_of_the_film_held_per_cm": 174, "each_step's_start,_saddle_and_end_over_the_path's_start,_at_the_search's_settings,_eV": [[0.0, 1.05, 0.33], [0.33, 1.04, 0.55]], "bare_film": {"M's_neighbours_Å": "O 1.46, O 1.56, O 1.57, O 1.58", "X's_neighbours_Å": "P 1.46", "distances_Å": {"M–X": 1.46}, "Bader_charges": {"M": 3.74, "X": -1.46}, "gap_at_Γ_eV": {"r²SCAN+rVV10": 5.61, "PBE0-D3(BJ)": 7.63}}, "before the top": {"distances_Å": {"M–X": 1.46, "M–Y": 5.77, "Y–H": 0.75, "X–H": 4.15}, "Bader_charges": {"M": 3.74, "X": -1.46, "Y": 0.0, "H": 0.0}, "Y's_neighbours_Å": "H 0.75", "gap_at_Γ_eV": {"r²SCAN+rVV10": 5.68, "PBE0-D3(BJ)": 7.7}}, "top": {"distances_Å": {"M–X": 1.49, "M–Y": 2.77, "Y–H": 0.89, "X–H": 1.36}, "Bader_charges": {"M": 3.77, "X": -1.42, "Y": -0.42, "H": 0.41}, "gap_at_Γ_eV": {"r²SCAN+rVV10": 5.62, "PBE0-D3(BJ)": 7.54}}, "products": {"distances_Å": {"M–X": 1.6, "M–Y": 1.43, "Y–H": 2.04, "X–H": 1.0}, "Bader_charges": {"M": 3.57, "X": -1.44, "Y": -0.56, "H": 0.7}, "Y's_neighbours_Å": "P 1.43", "gap_at_Γ_eV": {"r²SCAN+rVV10": 5.47, "PBE0-D3(BJ)": 7.38}}, "atoms_about_M_at_the_top_Å": "P(M) 0.00 0.00 0.00; O(X) 1.00 -1.08 -0.20; O 0.58 1.20 0.75; O -1.23 -0.51 0.81; O -0.54 0.48 -1.39; H(H) 2.05 -0.52 0.46; B 2.01 1.30 1.14; H(Y) 2.61 0.00 0.92; Si -0.32 -0.51 -2.71; Si -1.31 -1.84 1.80; O 0.13 -2.44 2.12; O 2.73 0.43 -1.80; O 1.20 -0.85 -3.06; O 2.76 2.09 0.27; O 2.20 1.47 2.50; B 2.48 -0.55 -2.71; Si 3.21 1.87 -1.26; O 2.03 -3.50 -0.24; O 2.76 -0.70 3.28; B 2.65 0.66 3.48; O 4.15 -1.99 1.41; Si 3.51 -2.07 2.88", "rates": {"25 °C": {"log10_prefactor_per_s": 10.1, "log10_rate_once_there_per_s": -7.7, "log10_rate_at_1_bar_per_s": -12.0, "its_range_over_the_methods": [-13.6, -10.9], "free_energy_of_reaction_eV": 0.99}, "400 °C": {"log10_prefactor_per_s": 10.3, "log10_rate_once_there_per_s": 2.4, "log10_rate_at_1_bar_per_s": -1.9, "its_range_over_the_methods": [-2.6, -1.4], "free_energy_of_reaction_eV": 1.51}, "900 °C": {"log10_prefactor_per_s": 10.2, "log10_rate_once_there_per_s": 5.7, "log10_rate_at_1_bar_per_s": 1.5, "its_range_over_the_methods": [1.1, 1.8], "free_energy_of_reaction_eV": 2.22}}}}, {"cell": 4, "atoms_M_and_X": [36, 111], "chosen_for": "low products", "outcome": "The path has one saddle. M and X stay bonded in the products.", "over_the_free_gas_and_the_bare_film_eV": {"before the top": {"r²SCAN+rVV10": 0.33, "r²SCAN": 0.44, "rev-vdW-DF2": 0.41, "PBE0-D3(BJ)": 0.33}, "top": {"r²SCAN+rVV10": 2.05, "r²SCAN": 2.16, "rev-vdW-DF2": 2.05, "PBE0-D3(BJ)": 2.04}, "products": {"r²SCAN+rVV10": 0.29, "r²SCAN": 0.4, "rev-vdW-DF2": 0.32, "PBE0-D3(BJ)": 0.23}}, "barrier_eV": {"r²SCAN+rVV10": 1.72, "r²SCAN": 1.72, "rev-vdW-DF2": 1.64, "PBE0-D3(BJ)": 1.71}, "r²SCAN+rVV10": {"zero-point_energies_to_add_eV": {"before the top": 0.14, "top": 0.14, "products": 0.32}, "top's_imaginary_wavenumber_with_the_rest_of_the_film_held_per_cm": 1506, "bare_film": {"M's_neighbours_Å": "O 1.45, O 1.57, O 1.57, O 1.60", "X's_neighbours_Å": "P 1.45", "distances_Å": {"M–X": 1.45}, "Bader_charges": {"M": 3.74, "X": -1.45}, "gap_at_Γ_eV": {"r²SCAN+rVV10": 5.76, "PBE0-D3(BJ)": 7.77}}, "before the top": {"distances_Å": {"M–X": 1.45, "M–Y": 2.83, "Y–H": 0.74, "X–H": 2.42}, "Bader_charges": {"M": 3.74, "X": -1.45, "Y": -0.01, "H": 0.01}, "Y's_neighbours_Å": "H 0.74", "gap_at_Γ_eV": {"r²SCAN+rVV10": 5.82, "PBE0-D3(BJ)": 7.83}}, "top": {"distances_Å": {"M–X": 1.53, "M–Y": 1.69, "Y–H": 1.02, "X–H": 1.3}, "Bader_charges": {"M": 3.66, "X": -1.38, "Y": -0.41, "H": 0.43}, "other_bonds_changed": {"made": {"P(M)–H(H)": 1}}, "gap_at_Γ_eV": {"r²SCAN+rVV10": 4.91, "PBE0-D3(BJ)": 6.72}}, "products": {"distances_Å": {"M–X": 1.59, "M–Y": 1.41, "Y–H": 2.08, "X–H": 0.98}, "Bader_charges": {"M": 3.55, "X": -1.37, "Y": -0.53, "H": 0.65}, "Y's_neighbours_Å": "P 1.41", "gap_at_Γ_eV": {"r²SCAN+rVV10": 5.57, "PBE0-D3(BJ)": 7.55}}, "atoms_about_M_at_the_top_Å": "P(M) 0.00 0.00 0.00; O(X) 1.45 0.02 -0.47; O -0.87 -1.32 -0.02; O -0.60 1.08 0.98; O -0.65 0.64 -1.38; H(H) 1.45 -0.45 0.74; H(Y) 0.70 -0.65 1.40; Si -0.24 2.71 0.98; P -2.14 0.97 -1.70; Si -0.48 -2.92 -0.12; O -0.17 -3.49 1.35; O 3.06 2.17 0.67; O 3.10 -0.86 2.08; O -0.84 -1.89 3.28; O 1.85 1.00 3.44; O 3.63 -2.32 0.27; B 3.64 -2.03 1.61", "rates": {"25 °C": {"log10_prefactor_per_s": 12.5, "log10_rate_once_there_per_s": -16.7, "log10_rate_at_1_bar_per_s": -29.6, "its_range_over_the_methods": [-31.4, -29.3], "free_energy_of_reaction_eV": 0.92}, "400 °C": {"log10_prefactor_per_s": 12.3, "log10_rate_once_there_per_s": -0.7, "log10_rate_at_1_bar_per_s": -9.6, "its_range_over_the_methods": [-10.4, -9.5], "free_energy_of_reaction_eV": 1.42}, "900 °C": {"log10_prefactor_per_s": 12.1, "log10_rate_once_there_per_s": 4.7, "log10_rate_at_1_bar_per_s": -2.8, "its_range_over_the_methods": [-3.2, -2.7], "free_energy_of_reaction_eV": 2.1}}}}, {"cell": 5, "atoms_M_and_X": [36, 111], "chosen_for": "being typical", "outcome": "The path has one saddle. M and X stay bonded in the products.", "over_the_free_gas_and_the_bare_film_eV": {"before the top": {"r²SCAN+rVV10": -0.15, "r²SCAN": -0.06, "rev-vdW-DF2": -0.14, "PBE0-D3(BJ)": -0.16}, "top": {"r²SCAN+rVV10": 2.15, "r²SCAN": 2.25, "rev-vdW-DF2": 2.1, "PBE0-D3(BJ)": 2.13}, "products": {"r²SCAN+rVV10": 0.67, "r²SCAN": 0.76, "rev-vdW-DF2": 0.65, "PBE0-D3(BJ)": 0.57}}, "barrier_eV": {"r²SCAN+rVV10": 2.3, "r²SCAN": 2.31, "rev-vdW-DF2": 2.24, "PBE0-D3(BJ)": 2.29}, "r²SCAN+rVV10": {"zero-point_energies_to_add_eV": {"before the top": 0.07, "top": 0.1, "products": 0.32}, "top's_imaginary_wavenumber_with_the_rest_of_the_film_held_per_cm": 1521, "bare_film": {"M's_neighbours_Å": "O 1.45, O 1.57, O 1.57, O 1.58", "X's_neighbours_Å": "P 1.45", "distances_Å": {"M–X": 1.45}, "Bader_charges": {"M": 3.75, "X": -1.46}, "gap_at_Γ_eV": {"r²SCAN+rVV10": 5.77, "PBE0-D3(BJ)": 7.78}}, "before the top": {"distances_Å": {"M–X": 1.45, "M–Y": 3.53, "Y–H": 0.75, "X–H": 2.51}, "Bader_charges": {"M": 3.76, "X": -1.46, "Y": -0.03, "H": 0.04}, "Y's_neighbours_Å": "H 0.75", "gap_at_Γ_eV": {"r²SCAN+rVV10": 5.85, "PBE0-D3(BJ)": 7.87}}, "top": {"distances_Å": {"M–X": 1.54, "M–Y": 1.83, "Y–H": 1.09, "X–H": 1.2}, "Bader_charges": {"M": 3.66, "X": -1.39, "Y": -0.43, "H": 0.46}, "gap_at_Γ_eV": {"r²SCAN+rVV10": 4.44, "PBE0-D3(BJ)": 6.21}}, "products": {"distances_Å": {"M–X": 1.61, "M–Y": 1.42, "Y–H": 2.07, "X–H": 0.97}, "Bader_charges": {"M": 3.58, "X": -1.37, "Y": -0.54, "H": 0.64}, "Y's_neighbours_Å": "P 1.42", "gap_at_Γ_eV": {"r²SCAN+rVV10": 5.73, "PBE0-D3(BJ)": 7.67}}, "atoms_about_M_at_the_top_Å": "P(M) 0.00 0.00 0.00; O(X) 0.47 -0.57 -1.35; O -0.48 1.49 0.16; O 0.55 -0.47 1.41; O -1.43 -0.72 0.04; H(H) 1.42 0.10 -1.04; H(Y) 1.67 0.73 -0.19; B 0.62 -1.77 1.87; Si -1.29 2.44 -0.91; O 2.29 -2.67 -0.68", "rates": {"25 °C": {"log10_prefactor_per_s": 11.1, "log10_rate_once_there_per_s": -27.8, "log10_rate_at_1_bar_per_s": -30.5, "its_range_over_the_methods": [-32.1, -29.6], "free_energy_of_reaction_eV": 1.29}, "400 °C": {"log10_prefactor_per_s": 10.8, "log10_rate_once_there_per_s": -6.4, "log10_rate_at_1_bar_per_s": -9.9, "its_range_over_the_methods": [-10.6, -9.5], "free_energy_of_reaction_eV": 1.79}, "900 °C": {"log10_prefactor_per_s": 10.6, "log10_rate_once_there_per_s": 0.8, "log10_rate_at_1_bar_per_s": -2.9, "its_range_over_the_methods": [-3.3, -2.6], "free_energy_of_reaction_eV": 2.46}}}}], "run_times": ["r²SCAN+rVV10 relaxation of the film alone, in VASP, 5 runs (113 atoms): 315 to 996 s each on 16 vCPUs (AMD EPYC, Intel Xeon).", "a search for the reaction's paths with the learned potential PET-MAD and D3(BJ), 25 runs (115 to 116 atoms): 748 to 12,263 s each on 8 vCPUs (AMD EPYC, Intel Xeon).", "a search from other gases' saddles with the learned potential PET-MAD and D3(BJ), 10 runs (115 atoms): 499 to 3,325 s each on 8 vCPUs (AMD EPYC, Intel Xeon).", "a search for the ways between a path's saddles with the learned potential PET-MAD and D3(BJ), 4 runs (115 atoms): 51 to 151 s each on 8 vCPUs (AMD EPYC, Intel Xeon).", "r²SCAN+rVV10 search for the saddle and its two sides, in VASP, with the learned potential PET-MAD choosing the steps, 7 runs (115 atoms): 1,573 to 3,864 s each on 16 vCPUs (AMD EPYC, Intel Xeon).", "r²SCAN+rVV10 relaxation of the products, in VASP, with the learned potential PET-MAD choosing the steps, 7 runs (115 atoms): 206 to 3,441 s each on 16 vCPUs (AMD EPYC, Intel Xeon).", "r²SCAN+rVV10 relaxation of the film once the gas is taken out, in VASP, with the learned potential PET-MAD choosing the steps, 6 runs (113 atoms): 177 to 1,811 s each on 16 vCPUs (AMD EPYC, Intel Xeon).", "single points in r²SCAN+rVV10, then rev-vdW-DF2, then r²SCAN, then PBE0-D3(BJ), in VASP, 24 runs (2 to 115 atoms): 162 to 3,286 s each on 16 vCPUs (AMD EPYC, Intel Xeon).", "r²SCAN+rVV10 vibrations of the reacting atoms, by finite differences, in VASP, 24 runs (113 to 115 atoms): 491 to 2,844 s each on 16 vCPUs (AMD EPYC, Intel Xeon).", "r²SCAN+rVV10 single points with no spin, opposed spins and as a triplet, in VASP, 12 runs (115 atoms): 504 to 4,399 s each on 16 vCPUs (AMD EPYC, Intel Xeon).", "r²SCAN+rVV10 relaxation and vibrations of the free gas, in VASP (2 atoms): 198 s on 16 vCPUs (AMD EPYC)."]}